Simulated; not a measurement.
{"formula": "Fe3Pd2Pt", "space_group": "Cmmm", "property": "magnetocrystalline anisotropy and orbital moments", "method": {"name": "r²SCAN with spin–orbit coupling, in the projected form, by second variation, summed by tetrahedra", "program": "dft", "known_error": "On 20 ferromagnetic metals in our tests, given their measured structures and orders, it had the measured easy direction for 16 and the anisotropy constant within a factor of two for 10, but another order can reverse its sign. r²SCAN has no unique form for spins that can tilt. On 60 random magnets with small cells, in the DFT code but with smearing, older PAW data and coarser k-meshes, the spin–orbit part in its multicollinear form, which we trust less, differed from the projected form's by a median of 21%, and had the other sign for 6. In the projected form, second variation came within 10% of self-consistent runs for 56 of the 58 of those that had both."}, "notes": ["The anisotropy field is 2K/M, the magnetic hardness is √(K/μ₀M²), and the bound on the energy product is for a coercivity as large as that field.", "With so heavy an element, second variation can be a third off a self-consistent result.", "The anisotropy is for 0 K, and includes the dipolar energy. We haven't tested the orbital moments against measurements.", "An element's sites are numbered as they come in the structure.", "The remaining notes are on the crystal's structure and ground state.", "r²SCAN puts the magnetic metals Cr, Fe and Co too low in energy beside many of their compounds, so one that has been made can seem unstable, most of all where that element is among its competing phases.", "r²SCAN can give a metal moments that are too large, or that the real one lacks, and can choose the wrong order."], "values": {"anisotropy_constant_MJ_per_m3": 2.35, "anisotropy_energy_meV_per_magnetic_atom": 0.4, "easy_axis": "c", "hard_axis": "a", "direction_is_clear_of_the_k_point_error": true, "anisotropy_field_T": 3.9, "magnetic_hardness_parameter": 1.15, "bound_on_the_energy_product_kJ_per_m3": 445, "spin_magnetisation_T": 1.5, "orbital_moments_μB": {"spins along c": {"Fe1": 0.07, "Fe2": 0.064, "Pd": 0.02, "Pt": 0.109}, "spins along b": {"Fe1": 0.066, "Fe2": 0.059, "Pd": 0.029, "Pt": 0.098}}}, "structure": {"cell": {"a": 3.846, "b": 11.532, "c": 3.723}, "sites": [["Fe", "2a", 0, 0, 0], ["Fe", "4i", 0, 0.3342, 0], ["Pd", "4j", 0, 0.1678, 0.5], ["Pt", "2c", 0.5, 0, 0.5]], "relaxed_in": "r²SCAN", "starting_structure": "a calculated one from the Alexandria database"}, "ground_state": {"method": "r²SCAN", "program": "dft", "energy_above_hull_meV_per_atom": 9, "magnetic_order": "ferromagnetic"}, "notes_on_the_results": {"notes": ["Spin–orbit coupling is added to the collinear state by second variation. In r²SCAN the spin moments within atomic spheres are Fe1 3.26, Fe2 3.29, Pd 0.38, Pt 0.43 μB. The magnetic atoms are taken to be those of Fe1 and Fe2.", "The easiest direction is c. Spins along b cost 0.40 meV per magnetic atom more, and along a, the hardest, 0.49. The barrier between the first two is K = 2.35 MJ/m³, to within about 0.13 from the k-points and how they are summed.", "In meV per magnetic atom, the energy along b less that along c is made of +0.45 from spin–orbit coupling in second variation with smearing, +0.00 from removing the smearing and −0.04 from the dipolar fields between the atoms (without a sample's shape). Half the change in each element's spin–orbit energy is Fe −0.07, Pd +0.21, Pt +0.28. That splits what two elements cause together equally between them, and would add up to the first part if second order were exact.", "Orbital moments are means over a site's atoms, projected on orthogonalised (Löwdin) atomic orbitals, in second variation, and positive where parallel to the atom's spin.", "The dipolar part is summed over the spin density of the run without spin–orbit coupling. It leaves out each atom's field on itself, taking an atom to be all the points that lie nearest to it.", "In its projected form, r²SCAN sees the spin density only along the direction that is being tested, so a tilt of the spins away from that direction has no exchange field.", "The finest k-mesh has 16,200 points. The directions' energies are summed on it by tetrahedra, which have no smearing but converge more slowly with the k-mesh. The density, the spin and orbital moments and the elements' shares have a Gaussian smearing of 0.1 eV. The PAW data and the cutoff, of 627 eV, are the defaults of the DFT code."]}, "run_times": {"this_property": ["r²SCAN single point (6 atoms, 600 k-points, spin-polarised): 28 s on 4 vCPUs (Intel Xeon).", "NumPy and SciPy, dipolar sum over the spin density: 3 s on 4 vCPUs (Intel Xeon).", "r²SCAN single point with force-theorem magnetic anisotropy, continued from the converged state, 2 runs (6 atoms, 600 k-points, spin-polarised): 4.1 min (4,800-point k-mesh for the non-self-consistent bands) and 9.8 min (16,200-point k-mesh for the non-self-consistent bands) on 4 vCPUs (Intel Xeon).", "Together these used 58 vCPU-minutes."]}}